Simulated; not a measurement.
{"formula": "AgBr2Cl5", "space_group": "P1", "property": "one free layer's structure and bands, and the energy to peel it off the crystal", "method": {"name": "r²SCAN+rVV10, with HSE06 for the gap that is marked so", "program": "dft", "known_error": "In our tests its exfoliation energies lay within the wide scatter of measurements for three crystals and 35% under the one measurement for a fourth, the gaps of 11 monolayers were on average a fifth narrower than tunnelling spectra give on a substrate (which itself narrows them), and the ionisation energies of three dichalcogenides were within 0.15 eV of the usual values on a substrate, so that with the narrow gaps their affinities came out 0.4 to 0.6 eV too large, while wide-gap BN's ionisation energy was 1.5 eV too small. Those tests were all without HSE06."}, "notes": ["Energies are for each Å² that the layer has in the crystal.", "A layer's two faces differ, and the crystal's layers all point one way, so the free layer's energy includes that of the field across it, which the crystal lacks.", "Here k is in the reciprocal vectors of the layer's cell.", "The layer is polar, so its ionisation energies and affinities are for its lower face and then its upper one, by the heights in its structure.", "The layer's values leave out spin–orbit coupling.", "The layer was relaxed with about 14 Å of vacuum between its images, keeping its symmetry, and wasn't tested for distortions or unstable vibrations. Its cell is converged to about 0.3% by its stress, with any steps made between relaxations in fixed cells.", "The space group and the ground state are the bulk crystal's, as are the sizes of the errors in the later notes, though their warnings about the method hold for the layer too.", "The remaining notes are on the crystal's structure and ground state.", "r²SCAN+rVV10 puts Cu's and Ag's filled d levels too high, so such a compound's gap is typically 1 to 2 eV too narrow, and can close."], "caution": "Some of these results are doubtful; see the notes after them.", "structure": {"free_layer": {"layer_group_in_its_standard_setting": "p1", "cell": {"a": 5.322, "b": 7.19, "gamma": 102.97}, "columns": ["element", "x", "y", "height_Å"], "atoms": [["Ag", 0.9711, 0.0061, -0.688], ["Br", 0.4452, 0.4508, -1.775], ["Br", 0.6819, 0.0541, 1.618], ["Cl", 0.0575, 0.2385, -2.562], ["Cl", 0.8396, 0.6475, -0.962], ["Cl", 0.2739, 0.3704, 0.639], ["Cl", 0.3232, 0.868, 0.764], ["Cl", 0.1137, 0.2849, 2.562]], "relaxed_in": "r²SCAN+rVV10"}, "bulk_crystal": {"cell": {"a": 5.528, "b": 7.176, "c": 6.4, "alpha": 65.78, "beta": 65.97, "gamma": 77.19}, "sites": [["Ag", "1a", 0, 0, 0], ["Br", "1a", 0.4576, 0.4989, 0.0847], ["Br", "1a", 0.9017, 0.0734, 0.5362], ["Cl", "1a", 0.0177, 0.6326, 0.252], ["Cl", "1a", 0.4087, 0.9398, 0.312], ["Cl", "1a", 0.4375, 0.7272, 0.6555], ["Cl", "1a", 0.4904, 0.1892, 0.7099], ["Cl", "1a", 0.9078, 0.3761, -0.0978]], "relaxed_in": "r²SCAN+rVV10", "starting_structure": "a calculated one from the Alexandria database"}}, "values": {"exfoliation_energy_meV_per_Å2": 16.7, "exfoliation_energy_meV_per_atom": 81, "layer_band_gap_eV": 2.1, "layer_gap_is_direct": null, "layer_least_direct_gap_eV": 2.12, "layer_least_direct_gap_at": "a point near k = (0.21, −0.11)", "layer_band_gap_hse06_eV": 3.11, "layer_ionisation_energy_eV": [7.15, 6.68], "layer_electron_affinity_eV": [5.04, 4.57], "layer_step_in_vacuum_level_eV": 0.47, "layer_magnetic_order": "none", "layer_thickness_between_outermost_nuclei_Å": 5.12, "layer_strain_when_freed_percent": {"least": -3.8, "greatest": 0.2}, "layer_spacing_in_the_crystal_Å": 5.45, "shortest_contact_between_layers_Å": 3.08}, "ground_state": {"method": "r²SCAN+rVV10", "program": "dft", "energy_above_hull_meV_per_atom": 71, "magnetic_order": "none"}, "notes_on_the_results": {"notes": ["The layer's gap comes out indirect, with its valence top at Γ and its conduction bottom at k = (0.5, 0), but by under 0.1 eV, too little for the method to settle.", "In HSE06, by the DFT code, at the same positions and without spin–orbit coupling or a dipole correction, the layer's gap is 3.11 eV, direct or nearly so. The crystal's gap in HSE06 is 2.54 eV.", "The shortest contact between the crystal's layers is Ag–Cl, which may be partly a chemical bond, unlike those in the van der Waals crystals of our tests.", "The remaining notes are on the crystal's structure and ground state.", "The crystal's relaxation moved far from the starting structure."]}, "run_times": {"this_property": ["r²SCAN+rVV10 single point, 11 runs (8 atoms): from 14 s (80 k-points) to 36 s (20 k-points, cell with vacuum) on 4 vCPUs (Intel Xeon), summing to 4.6 min.", "r²SCAN+rVV10 relaxation in a fixed cell, 11 runs (8 atoms, 16 k-points, cell with vacuum): from 13 s (3 steps) to 24 s (5 steps) on 16 vCPUs (Intel Xeon), summing to 3.2 min.", "r²SCAN+rVV10 single point with band energies, 2 runs (8 atoms, 20 k-points, cell with vacuum): 26 s (bands at 61 k-points) and 32 s (bands at 73 k-points) on 16 vCPUs (Intel Xeon).", "HSE06 single point with band energies (8 atoms, 12 k-points, bands at 4 k-points, cell with vacuum): 28 s on 32 vCPUs (Intel Xeon).", "HSE06 single point with band energies (8 atoms, 48 k-points, bands at 7 k-points): 32 s on 16 vCPUs (Intel Xeon).", "Together these used 1.8 vCPU-hours."]}}